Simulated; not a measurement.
{"formula": "Li13P4N10Cl3", "space_group": "Fm-3m", "property": "orbital make-up of the electronic states", "method": {"name": "r²SCAN, with Löwdin's projections of the states", "program": "our DFT code", "known_error": "In our tests on 61 crystals, our DFT code and VASP agreed within 0.05 eV on a centre and 1 point on a share nine times in ten, but another choice of orbitals often changes a share by 10 to 60% of itself, and typically moves a centre by 0.1 eV, or by 0.3 for an early metal's d and 0.7 for a metal's p."}, "notes": ["Our DFT code projects the states on free atoms' orbitals, made orthogonal by Löwdin's method, and our own script averages over energy, so counts and shares are approximate.", "A shell's centre is the mean energy of the middle 80% of its filled states, over all its element's atoms, and its marks are the means around their 10% and 90% points. Its count includes its share of the bonds, so a formally empty shell has one too.", "What a shell has below the lowest energy that is counted, as in the 2s bands of N, O and F, is left out, so its count can be short.", "Energies are from the valence-band top, and states are counted down to −12 eV. A shell may have gaps between its marks, so its centre is a mean and needn't be a level. Weight in a distant band can pull a mark far out, and the centre too.", "The shares of the highest filled and the lowest empty state are means over any states that are degenerate with them. Those within 0.3 eV can differ, since a flatter band nearby can outweigh that state.", "The remaining notes are on the crystal's structure and ground state.", "The gap in r²SCAN is typically 20 to 30% too narrow, by our tests."], "caution": "Some of these results are doubtful; see the notes after them.", "values": {"filled_shells": {"P 3p": {"electrons_per_atom": 1.4, "centre_eV": -6.04, "lower_mark_eV": -9.1, "upper_mark_eV": -1.9}, "N 2p": {"electrons_per_atom": 4.6, "centre_eV": -2.69, "lower_mark_eV": -7.2, "upper_mark_eV": -0.7}, "Cl 3p": {"electrons_per_atom": 5.7, "centre_eV": -3.33, "lower_mark_eV": -4.1, "upper_mark_eV": -2.3}}, "shares_within_0.3_eV_of_the_valence_band_top_percent": {"N 2p": 92, "Cl 3p": 1, "P 3p": 1, "the rest": 6}, "shares_within_0.3_eV_of_the_conduction_band_bottom_percent": {"P 3p": 7, "N 2p": 2, "the rest": 91}, "shares_of_the_highest_filled_state_percent": {"N 2p": 94, "the rest": 5}, "shares_of_the_lowest_empty_state_percent": {"P 3p": 8, "N 2p": 1, "the rest": 91}}, "structure": {"cell": {"a": 13.852}, "sites": [["Li", "24e", 0.144, 0, 0], ["Li", "32f", 0.3718, 0.3718, 0.3718], ["Li", "48h", 0, 0.1821, 0.1821], ["P", "32f", 0.1776, 0.1776, 0.1776], ["N", "32f", 0.1123, 0.1123, 0.1123], ["N", "48g", 0.1133, 0.25, 0.25], ["Cl", "24e", 0.3162, 0, 0]], "relaxed_in": "r²SCAN", "starting_structure": "a measured one from the Crystallography Open Database"}, "ground_state": {"method": "r²SCAN", "program": "our DFT code", "energy_above_hull_meV_per_atom": 0, "magnetic_order": "none"}, "notes_on_the_results": {"notes": ["The rest of the states lies in shells that aren't named, such as most elements' outer s, or in no orbital, as between the atoms. At the conduction-band bottom it is so large that the named shells are a poor description. Most metals' empty p shells aren't projected on, so their neighbours' counts and shares take in part of that weight."]}, "run_times": {"this_property": ["Our DFT code, r²SCAN single point with density of states (60 atoms, 4×4×4 k-mesh, 7×7×7 k-mesh for the density of states): 39 s on 16 vCPUs (AMD EPYC)."]}}